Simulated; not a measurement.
{"formula": "SrScSi4N7", "space_group": "P6_3mc", "property": "band gap under pressure", "method": {"name": "r²SCAN, from cells of slightly less and more volume with the shape and atoms relaxed, at 0 K", "program": "dft", "known_error": "In our tests of r²SCAN on nine mostly stiff crystals without moments, the gap's dE/d ln V was on average 1.0 eV from the measured one and its dE/dP 7 meV per GPa, though a soft crystal's error per GPa can be many times that."}, "notes": ["The remaining notes are on the crystal's structure and ground state.", "The gap in r²SCAN is typically 20 to 30% too narrow, by our tests."], "values": {"gap_slope_with_pressure_meV_per_GPa": 26.7, "gap_slope_with_log_volume_eV": -5.25, "least_direct_gap_slope_with_log_volume_eV": -4.99, "hydrostatic_bulk_modulus_GPa": 197}, "structure": {"cell": {"a": 5.898, "c": 9.603}, "sites": [["Sr", "2b", "1/3", "2/3", 0], ["Sc", "2b", "1/3", "2/3", 0.3727], ["Si", "2a", 0, 0, 0.4463], ["Si", "6c", 0.1737, 0.8263, 0.6826], ["N", "2a", 0, 0, 0.2546], ["N", "6c", 0.1572, 0.8428, 0.5051], ["N", "6c", 0.4921, 0.5079, 0.7393]], "relaxed_in": "r²SCAN", "starting_structure": "a calculated one from the Materials Cloud three-dimensional crystals database, as copied in the data set Massive Atomic Diversity"}, "ground_state": {"method": "r²SCAN", "program": "dft", "energy_above_hull_meV_per_atom": 0, "band_gap_eV": 3.56, "magnetic_order": "none"}, "notes_on_the_results": {"notes": ["With 2% less and more volume (steps of 0.02 in ln V), and the shape and atoms relaxed, the pressure changes by +4.10 and −3.77 GPa, which is a bulk modulus of 197 GPa. Each 1% of volume changes a by 0.34% and c by 0.32%.", "The r²SCAN gap changes by +101 meV when squeezed and by −110 meV when stretched, so dE/d ln V is −5.25 eV and dE/dP is 26.7 meV per GPa.", "The least direct gap changes by +95 meV when squeezed and by −104 meV when stretched, so its dE/d ln V is −4.99 eV and its dE/dP is 25.4 meV per GPa."]}, "run_times": {"this_property": ["r²SCAN relaxation in a fixed cell, 5 runs (26 atoms, 196 k-points): from 13 s (1 step) to 24 s (5 steps) on 16 vCPUs (AMD EPYC), summing to 91 s.", "r²SCAN single point with band energies, 3 runs (26 atoms, 48 k-points, bands at 35 k-points): 11 to 14 s each on 16 vCPUs (AMD EPYC), summing to 37 s.", "Together these used 34 vCPU-minutes."]}}